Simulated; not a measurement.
{"formula": "Sc6GaSb2", "space_group": "P-62m", "property": "optical response and colour of a metal", "method": {"name": "r²SCAN", "program": "dft", "known_error": "In our tests on 21 metals, its reflectance near 633 nm missed the measured one by 4 percentage points in the median, but by 19 to 28 in copper, TiN and AuAl₂, and in an earlier test by 38 in VN."}, "notes": ["The spectrum is that of independent particles, without local fields or spin–orbit coupling. The free electrons' damping isn't calculated, but taken as 0.1 eV. The transitions between bands are smeared by 0.1 eV, and their lifetimes, which would smooth peaks and dips, are left out.", "A reflectance is a flat surface's at normal incidence, and the colour is that of its mirror reflection in daylight. They and ε are means over polarisations. The film is free-standing and has that mean ε, and the sunlight is AM1.5G. The sphere is far smaller than the wavelength, and a value for a range is a mean over photon energy. The dip is the lowest clear local minimum from 390 to 750 nm, and its place is only rough.", "These are the figures of the magnetic order that is given, and can change much with that order. The plasma energy and colour can be far off if the moments are false.", "The lowest plasmon is taken as the first energy at which ε₁ rises through zero with an ε₂ under 2, or under 5 if that zero is sharp. The strongest peak of energy loss can lie far higher. Over 8 eV ε₁ often grazes zero, so the plasmon can be many eV wide, and another zero could have counted. Its energy hasn't been tested against measurement.", "The remaining notes are on the crystal's structure and ground state.", "r²SCAN can give a metal moments that are too large, or that the real one lacks, and can choose the wrong order."], "structure": {"cell": {"a": 7.584, "c": 4.136}, "sites": [["Sc", "3f", 0.4038, 0, 0], ["Sc", "3g", 0.7598, 0, 0.5], ["Ga", "1a", 0, 0, 0], ["Sb", "2d", "1/3", "2/3", 0.5]], "relaxed_in": "r²SCAN", "starting_structure": "a calculated one from the Alexandria database"}, "values": {"unscreened_plasma_energy_of_free_electrons_eV": 1.64, "least_unscreened_plasma_energy_over_polarisations_eV": 1.27, "polarisation_of_plasmon_and_onset": "along c", "lowest_plasmon_eV": 14.6, "interband_onset_eV": null, "reflectance_percent": {"450 nm": 37, "550 nm": 42, "633 nm": 51, "650 nm": 51}, "permittivity_at_633_nm": {"ε1": 1.3, "ε2": 19}, "dip_in_reflectance": {"wavelength_nm": 480, "reflectance_percent": 36}, "interband_ε2": {"0.5 eV": 27, "0.75 eV": 24, "1 eV": 19, "1.25 eV": 14, "1.5 eV": 16, "2 eV": 18, "3 eV": 10, "5 eV": 8.1}, "colour_CIELAB": {"L*": 72, "a*": 6, "b*": 7, "C*": 10}, "sunlight_absorbed_by_an_opaque_piece_percent": 54, "daylight_through_a_10_nm_film_percent": 34, "width_of_hyperbolic_range_eV": 0.0, "absorption_of_a_small_sphere_in_water_um2_per_um3": {"400 to 700 nm": 16, "700 to 1350 nm": 5.0}, "mean_interband_ε2_from_800_to_2500_nm": 19}, "ground_state": {"method": "r²SCAN", "program": "dft", "energy_above_hull_meV_per_atom": 0, "magnetic_order": "ferromagnetic"}, "notes_on_the_results": {"notes": ["The free electrons' plasma energy is 1.64 eV (1.3 across c and 2.2 along c). The plasmon is given for light polarised along c, where the crystal conducts best. That polarisation's ε₁ first rises through zero at 0.35 eV, but with an ε₂ of 30 that is too damped to count as a plasmon. The lowest zero that is sharp, or has little loss, is the plasmon at 14.60 eV.", "Up to 8 eV, the mean ε₂ of the transitions between bands has a local peak of 22 at 1.8 eV. For light polarised along c, the ε₂ of the transitions between bands is already over 1 at 0.3 eV, the lowest energy that is looked at, so no onset is given. A clear window, in which it stays under 1 just above the plasmon, is looked for only where the plasmon lies under 5 eV.", "At 633 nm, depending on the polarisation, it reflects 53% across c and 48% along c, a contrast of 5 points.", "The absorption of a small sphere of it in water has no strong, clear peak between 0.5 and 5 eV, but rises to 55 μm² per μm³ by 5 eV. The sphere's plasmon needs ε₁ near −3.5 and a small ε₂.", "From 5.00 eV to 5.17 eV, ε₁ is negative for one polarisation and positive for another, and that is the widest of several such stretches. But to count as hyperbolic it has to be larger in size than ε₂ in both, and no such range is 0.05 eV wide. Within that stretch it comes nearest at 5.12 eV, where ε is 0.18 + 7.3i across c and −0.18 + 8.0i along c."]}, "run_times": {"this_property": ["r²SCAN single point with independent-particle optics (9 atoms, 576 k-points, 148 bands, k·p interpolation between the k-points, spin-polarised): 3.4 min on 4 vCPUs (AMD EPYC)."]}}